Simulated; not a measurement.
{"formula": "Ba2As2O5", "space_group": "P2_1/c", "property": "lattice thermal conductivity", "of": {"temperature_K": 600}, "method": {"name": "the phonons' Boltzmann equation with three-phonon, four-phonon and isotope scattering, and wave-like tunnelling between branches, on forces from r²SCAN", "program": "The DFT code, phono3py 4.13 and FourPhonon 1.3, with our own scripts for the force constants", "known_error": "In our tests near 300 K, some in PBEsol, crystals that were too anharmonic for this method or had imaginary modes came out at 0.3 to 4 times the measured value."}, "notes": ["The crystal is taken as perfectly ordered, and any mixing of its elements on one kind of site, as in a solid solution, would usually lower the conductivity, and greatly if their masses differ widely.", "Wavevectors q are in the reciprocal axes of the conventional cell.", "The remaining notes are on the crystal's structure and ground state.", "The gap in r²SCAN is typically 20 to 30% too narrow, by our tests."], "caution": "Some of these results are doubtful; see the notes after them.", "structure": {"cell": {"a": 6.857, "b": 7.375, "c": 6.328, "beta": 90.42}, "sites": [["Ba", "4e", 0.3407, 0.0614, 0.2611], ["As", "4e", 0.1525, 0.6016, 0.2837], ["O", "2a", 0, 0, 0], ["O", "4e", 0.2865, 0.0856, 0.697], ["O", "4e", 0.3365, 0.7019, 0.4375]], "relaxed_in": "r²SCAN", "starting_structure": "a guess, made by putting other elements into another crystal's structure, and relaxing or resizing it with learned potentials"}, "values": {"conductivity_W_per_m_K": null}, "ground_state": {"method": "r²SCAN", "program": "dft", "energy_above_hull_meV_per_atom": 93, "magnetic_order": "none"}, "notes_on_the_results": {"notes": ["The conductivity isn't settled, since at 600 K the calculated widths of its phonons are on average 15.8% of their frequencies, counting none as over 100%, and we trust this perturbation theory only up to 8%. Without four-phonon scattering, whose calculated rates are unsure once they are so high, the mean width would be 9.3%. The fitted force constants give no imaginary phonon.", "The solution itself came to 0.87 W/(m K), as a mean over directions. That and the figures below may be far off, and count as no values. In our tests, crystals that were too anharmonic mostly came out at 0.4 to 0.9 times their measured conductivities, but CuI at 4 times. The force constants were fitted to the forces in 78 randomly displaced supercells, with Born charges found by perturbation theory with r²SCAN.", "By direction, the solution came to 1.02 W/(m K) along a, 0.84 along b and 0.77 along c, and its principal values are 0.67, 0.84 and 1.12. The lowest lies 29° from c.", "The heat capacity is 2.21 MJ/(m³ K). In displacements as large as classical thermal motion's, the cubic forces are 25% of the harmonic ones. The strongest bonds set that figure, which says little of a loosely held atom. Over all the modes, most of which carry little heat, the phonons' widths are on average 15.8% of their frequencies, and would be 9.3% without four-phonon scattering. Four-phonon collisions make 27% of the scattering of those that carry the heat.", "Half of the heat is carried by phonons below 40 cm⁻¹, and nine tenths below 296, in a spectrum that reaches 763 and whose widest gap runs from 428 to 482. Half is carried by free paths of over 4.1 nm, in modes that hold 0.95% of the heat capacity. Half is carried by phonons that are faster than 1.9 km/s, and half by those that live longer than 1.9 ps. These medians follow whichever modes still carry the heat, so more scattering can raise them.", "By frequency, in steps of 50 cm⁻¹ from zero, the shares of the heat are 61, 24, 4, 1, 0, 1, 1, 3, 1 and 0%, with 5% above 500. By branch, counted from the lowest at each wavevector, the first 6 carry 18, 21, 21, 10, 3 and 3%, and the other 48 together 24%.", "These are the 8 modes with the largest shares of the heat on this mesh of 441 wavevectors, each with its number of equivalent wavevectors, its frequency, speed and lifetime, and their joint share: branch 3 at q = (0, 0, 1/9), ×2, 21 cm⁻¹, 4.0 km/s, 12 ps, 4.1%; branch 1 at q = (1/7, 0, 0), ×2, 12 cm⁻¹, 1.9 km/s, 33 ps, 3.1%; branch 2 at q = (0, 1/7, 0), ×2, 15 cm⁻¹, 2.4 km/s, 22 ps, 2.9%; branch 2 at q = (0, 1/7, 1/9), ×4, 21 cm⁻¹, 2.4 km/s, 9.5 ps, 2.2%; branch 3 at q = (1/7, 0, 0), ×2, 33 cm⁻¹, 4.5 km/s, 3.4 ps, 1.9%; branch 3 at q = (0, 1/7, 0), ×2, 29 cm⁻¹, 4.3 km/s, 4.1 ps, 1.8%; branch 2 at q = (1/7, 1/7, 0), ×4, 28 cm⁻¹, 3.1 km/s, 4.1 ps, 1.6%; branch 3 at q = (1/7, 1/7, 0), ×4, 38 cm⁻¹, 3.6 km/s, 2.8 ps, 1.5%. The modes nearest Γ also stand for the longer waves that the mesh misses, so their shares, and those of the lowest frequencies, depend on the mesh. The four-phonon rates are sampled at random, so the lifetime and share of a mode that is scattered mostly that way can be far off.", "It would be 22% higher without four-phonon scattering, the same with one isotope of each element, and the same by relaxation times. Tunnelling between modes gives 49% of it, or 0.43 W/(m K), which is left out of the shares of the heat above. Our own correction for the longest sound waves, which phono3py's mesh samples poorly, gives 7% of the conductivity. In grains of 100 nm, whose walls scatter every phonon, it is 0.83 W/(m K), or 95% as much. That includes 0.43 W/(m K) of tunnelling, which was calculated again with the walls' scattering added to the modes' widths. Of the heat in those grains, tunnelling aside, half is carried below 44 cm⁻¹ and nine tenths below 345, and the lowest three branches carry 56%. With tunnelling, the conductivity within such a grain is 0.97 W/(m K) along a, 0.79 along b and 0.73 along c. Tunnelling isn't calculated again for the mean values without four-phonon scattering and with one isotope of each element, but is held at 0.43 W/(m K).", "By the fitted force constants, the lowest optical mode at Γ is 32 cm⁻¹, with 56% of its kinetic energy on Ba, 29% on As and 14% on O; and the lowest mode of the waves that double the cell, at q = (0, 1/2, 0), is 24 cm⁻¹, with 58% of its kinetic energy on Ba, 28% on As and 14% on O. Under 40 cm⁻¹ the fit can be off by tens of cm⁻¹, and can hide a weak instability. A mode can be low because its atoms are heavy, so these shares needn't show which atom is held most loosely.", "At 600 K its phonons are strongly damped. Heat then also shifts their frequencies, which is left out, and can change the value by a third or more.", "A separate calculation of its harmonic spectrum, by frozen waves, found no imaginary mode at its own wavevectors."]}, "run_times": {"this_property": ["Drawing of randomly displaced supercells: 2 s on 4 vCPUs (AMD EPYC).", "r²SCAN single point, 64 runs: from 9 s (90 atoms, 2 k-points) to 24 s (90 atoms, 2×2×2 k-mesh) on 16 vCPUs (AMD EPYC), summing to 14 min.", "r²SCAN single point, 18 runs: from 20 s to 26 s (both of those: 54 atoms, 4 k-points) on 4 vCPUs (AMD EPYC), summing to 6.7 min.", "r²SCAN DFPT permittivity and Born charges with their ground state (18 atoms, 36 k-points, further k-points of its own for the field's response): 18 s on 16 vCPUs (AMD EPYC).", "phono3py and FourPhonon, phonon Boltzmann transport with three-phonon scattering and randomly sampled four-phonon processes, after a fit of force constants to given forces (18 atoms, 441 three-phonon q-points): 5.2 min on 16 vCPUs (AMD EPYC).", "Together these used 5.6 vCPU-hours."]}}